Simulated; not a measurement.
{"formula": "Tl", "space_group": "P6_3/mmc", "property": "the elastic constants, and the bulk, shear and Young's moduli, in a hybrid", "method": {"name": "small strains in a hybrid, starting from the crystal as relaxed in PBE0", "program": "dft", "run_in": "PBE0", "in_general": "The crystal is strained slightly along each independent direction, in the hybrid that relaxed it and its own magnetic order. Each cell's atoms are relaxed on a coarse k-mesh, and r²SCAN's change of stress on a fine one corrects for that, except in a magnetic or correlated insulator, or where a strain nearly closes r²SCAN's gap. The moduli are Hill's means at 0 K. The DFT code relaxes the crystal and each strained cell's atoms, and gives the stresses. Our own scripts combine them and fit the constants.", "caveats": ["Those differ slightly, which adds to the error of any difference between the runs, and can by itself fail a check."]}, "caution": "Some of these results are doubtful; see the notes after them.", "values": {"bulk_modulus_in_GPa": 33, "shear_modulus_in_GPa": null, "Young's_modulus_in_GPa": null}, "structure": {"cell": {"a": 3.552, "c": 5.499}, "sites": [["Tl", "2c", "1/3", "2/3", 0.25]], "relaxed_in": "PBE0", "starting_structure": "a measured one from the Crystallography Open Database"}, "notes_on_the_results": {"notes": ["There are no reliable elastic constants in PBE0. The stiffness against some strain depends too strongly on the k-mesh. With 1,152 k-points on the coarse mesh in place of 847, the bulk and shear moduli are 32.4 and 9.2 GPa, and single strains' stiffnesses move by up to 56%.", "A linear fit to the stresses all the same gives, in GPa, C₁₁ = 46.6, C₁₂ = 25.2, C₁₃ = 21.3, C₃₃ = 67.0, C₄₄ = 12.2 (atoms relaxed under strains of about 2%, x along a and y in the plane of a and b). Hill's mean of those gives a bulk modulus of 32.6 GPa and a shear modulus of 12.8 GPa. These numbers may be far off, and don't count as results.", "Of them, the bulk modulus does hold on both meshes."], "on_the_method": {"caveats": ["There are no reliable elastic constants in PBE0. The stiffness against some strain depends too strongly on the k-mesh. With 1,152 k-points on the coarse mesh in place of 847, the bulk and shear moduli are 32.4 and 9.2 GPa, and single strains' stiffnesses move by up to 56%."]}}, "run_times": {"this_calculation": ["r²SCAN relaxation in a fixed cell for the elastic constants, 5 runs (2 atoms, 7,935 k-points): from 3 s (1 step) to 43 s (4 steps) on 16 vCPUs (AMD EPYC), summing to 89 s.", "PBE0 relaxation in a fixed cell for the elastic constants, 4 runs (2 atoms, 847 k-points): from 16 s (1 step) to 3.0 min (4 steps) on 16 vCPUs (AMD EPYC), summing to 6.1 min.", "r²SCAN single point for the elastic constants, 8 runs (2 atoms): from 6 s (847 k-points) to 14 s (1,152 k-points) on 4 vCPUs, summing to 76 s.", "r²SCAN single point for the elastic constants, 2 runs (2 atoms, 7,935 k-points): 12 to 13 s each on 4 vCPUs.", "r²SCAN single point for the elastic constants, 2 runs (2 atoms, 7,935 k-points): 8 to 12 s each on 16 vCPUs (AMD EPYC).", "PBE0 single point for the elastic constants, 4 runs (2 atoms, 1,152 k-points): 21 to 95 s each on 16 vCPUs (AMD EPYC), summing to 3.5 min.", "Together these used 3.1 vCPU-hours."]}}